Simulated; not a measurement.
{"formula": "ZrNi5", "space_group": "P6/mmm", "property": "magnetic ground state among collinear orders", "method": {"name": "r²SCAN", "program": "our DFT code", "known_error": "On metals of V to Ni other than oxides and halides in our tests, it told rightly whether a magnet has a net moment or is an antiferromagnet in 82 of 96, made strong magnets' net moments 14% too large on average, and gave moments to 13 of 22 that have no magnetic order. Its competing phases and elements may have used any of our builds. Put on one zero, their energies agreed within 0.13 meV per atom in nine of ten, but about one magnetic run in fifty ended in another state."}, "notes": ["The moments are spins alone, and a site's is that within a sphere whose radius is about 0.4 of its atom's shortest bond.", "A label such as Ni1 counts that element's sites, in the structure's order.", "Moments that are too large can reverse the polarisation's sign, as they do in iron.", "This is the lowest state found from 11 collinear starts. The list's distances and energies, per Ni, are from rougher runs with fewer k-points, on the structure relaxed from parallel spins.", "In our tests r²SCAN made most magnetic metals' net moments too large, a few by over half. A weak moment can be several times too large, and even a large one may not be real."], "caution": "Some of these results are doubtful; see the notes after them.", "structure": {"cell": {"a": 4.704, "c": 3.911}, "sites": [["Zr", "1a", 0, 0, 0], ["Ni", "2c", "1/3", "2/3", 0], ["Ni", "3g", 0.5, 0, 0.5]], "relaxed_in": "r²SCAN", "starting_structure": "a calculated one from the Alexandria database"}, "values": {"magnetic_order": "ferromagnetic", "kind_of_order_is_decided_in_this_method": true, "net_moment_μB_per_formula_unit": 1.55, "magnetisation_T": 0.24, "site_moments_μB": {"Zr": -0.08, "Ni1": 0.28, "Ni2": 0.44}, "spin_polarisation_at_fermi_level_percent": -49, "list_of_orders": [{"order": "parallel spins", "energy_meV_per_magnetic_atom": 0}, {"order": "spins opposed in all of the Ni2–Ni2 pairs at 4.07 Å (0.2 μB on only 3/5 of the Ni)", "energy_meV_per_magnetic_atom": 14.3}, {"order": "no moments", "energy_meV_per_magnetic_atom": 16.0}]}, "ground_state": {"method": "r²SCAN", "program": "our DFT code", "energy_above_hull_meV_per_atom": 30}, "repeats": [{"of": "relaxation and ground state", "report": ["VASP relaxed ZrNi₅ again in r²SCAN, from our DFT code's structure but with its own starting spins, with VASP's own PAW files and energies of the elements. Our DFT code's values are in brackets.", "It has space group P6/mmm, with a = 4.700 Å (4.704 Å), c = 3.915 Å (3.911 Å).", "Formation energy: −0.274 eV per atom (−0.272).", "Volume: 12.48 Å³ per atom (12.49).", "Gap: 0.00 eV (0.00).", "Net moment: 1.56 μB per formula unit (1.55).", "Largest site moment: 0.44 μB (0.44).", "Magnetism: ferromagnetic, with a net moment of 1.56 μB per formula unit (μ₀M = 0.242 T). The moments within atomic spheres, whose radii are about 0.4 of each atom's shortest bond and so grow with it, are Zr −0.08, Ni1 0.29, Ni2 0.44 μB. DFT often gives a metal weak moments that the real one lacks, so these may not be real.", "This is the lowest state found from 11 collinear starts. On the structure relaxed from parallel spins, rougher runs with fewer k-points give the states these energies in meV per Ni, by the share of pairs that are opposed: parallel, 0; 1/3 of Ni2–Ni2 at 2.35 Å and 2/3 at 4.70 Å (0.2 μB on only 3/5 of the Ni), +16.6; 2/3 of Ni2–Ni2 at 4.70 Å (0.2 μB on only 1/5 of the Ni), +18.2. With each relaxed and with the full k-points, the best other state (none of Ni2–Ni2 at 2.35 Å, 1/3 of Ni1–Ni1 at 2.71 Å and 2/3 of Ni2–Ni2 at 4.70 Å) lies 14.5 meV per Ni higher. The list leaves out the state without moments, which lies at +18.9."], "run_times": {"this_calculation": ["VASP, r²SCAN single point, 10 runs: from 1.9 min (6 atoms, 80 k-points, spin-polarised, light settings) to 19 min (12 atoms, 320 k-points, spin-polarised, light settings) on 4 vCPUs (AMD EPYC), summing to 68 min.", "VASP, r²SCAN single point, 5 runs (spin-polarised): from 6.2 min (6 atoms, 10×10×10 k-mesh) to 13 min (12 atoms, 288 k-points, light settings) on 16 vCPUs, summing to 45 min.", "The learned potential PET-OMat, finite-difference Hessian to precondition DFT's relaxation, 6 runs: from 7 s to 11 s (both of those: 12 atoms) on 4 vCPUs (AMD EPYC), summing to 58 s.", "VASP, r²SCAN relaxation, 5 runs (spin-polarised): from 2.9 min (6 atoms, 392 k-points, 2 steps) to 73 min (12 atoms, 144 k-points, 9 steps) on 16 vCPUs (AMD EPYC), summing to 1.9 h.", "VASP, r²SCAN relaxation (12 atoms, 500 k-points, spin-polarised, 5 steps): 47 min on 32 vCPUs (Intel Xeon).", "VASP, r²SCAN single point with band energies (6 atoms, 10×10×10 k-mesh, bands at 148 k-points, spin-polarised): 7.5 min on 16 vCPUs (AMD EPYC).", "Together these used 73 vCPU-hours."]}}], "notes_on_the_results": {"notes": ["By their coarse meshes of k-points, the list's energies can be several meV off.", "The polarisation is averaged over about 0.1 eV, and is negative since it favours the minority spin.", "The crystal lies 30 meV per atom above another structure of this formula, one from the Materials Project in space group F-43m.", "DFT often gives a metal weak moments that the real one lacks, so this one's may not be real."]}}